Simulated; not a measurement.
{"formula": "RhBiSb", "space_group": "P2_1/c", "property": "optical response and colour of a metal", "method": {"name": "r²SCAN", "program": "dft", "known_error": "In our tests on 21 metals, its reflectance near 633 nm missed the measured one by 4 percentage points in the median, but by 19 to 28 in copper, TiN and AuAl₂, and in an earlier test by 38 in VN."}, "notes": ["The spectrum is that of independent particles, without local fields or spin–orbit coupling. The free electrons' damping isn't calculated, but taken as 0.1 eV. The transitions between bands are smeared by 0.1 eV, and their lifetimes, which would smooth peaks and dips, are left out.", "A reflectance is a flat surface's at normal incidence, and the colour is that of its mirror reflection in daylight. They and ε are means over polarisations. The film is free-standing and has that mean ε, and the sunlight is AM1.5G. The sphere is far smaller than the wavelength, and a value for a range is a mean over photon energy."], "structure": {"cell": {"a": 6.809, "b": 6.727, "c": 6.867, "beta": 116.28}, "sites": [["Rh", "4e", 0.2188, 0.0071, 0.2106], ["Bi", "4e", 0.3497, 0.6383, 0.1307], ["Sb", "4e", 0.1527, 0.1404, 0.831]], "relaxed_in": "r²SCAN", "starting_structure": "a calculated one, made by putting other elements into a structure from the Materials Project or the Crystallography Open Database and relaxing it with the learned potential PET-OMat"}, "values": {"unscreened_plasma_energy_of_free_electrons_eV": null, "polarisation_of_plasmon_and_onset": "none, as they are those of the mean ε", "lowest_plasmon_eV": null, "interband_onset_eV": null, "reflectance_percent": {"450 nm": 57, "550 nm": 56, "633 nm": 53, "650 nm": 53}, "permittivity_at_633_nm": {"ε1": 17, "ε2": 26}, "interband_ε2": {"0.5 eV": 16, "0.75 eV": 30, "1 eV": 30, "1.25 eV": 28, "1.5 eV": 24, "2 eV": 26, "3 eV": 27, "5 eV": 8.1}, "colour_CIELAB": {"L*": 79, "a*": -1, "b*": -2, "C*": 2}, "sunlight_absorbed_by_an_opaque_piece_percent": 45, "daylight_through_a_10_nm_film_percent": 14, "width_of_hyperbolic_range_eV": 0.0, "absorption_of_a_small_sphere_in_water_um2_per_um3": {"400 to 700 nm": 7.9, "700 to 1350 nm": 3.1}, "mean_interband_ε2_from_800_to_2500_nm": 27}, "ground_state": {"method": "r²SCAN", "program": "dft", "energy_above_hull_meV_per_atom": 0, "magnetic_order": "none"}, "notes_on_the_results": {"notes": ["In this method it is a semimetal, whose few free carriers depend on how the Fermi level is smeared. Their plasma energy comes out about 1.4 eV (1.6 at 20° from c, 1.6 along b and 1.0 at 47° from a), which is too rough to count as a value, and the plasmon gets none either.", "Up to 8 eV, the mean ε₂ of the transitions between bands has local peaks of 31 at 0.9 eV and 30 at 2.3 eV. It is already over 1 at 0.3 eV, the lowest energy that is looked at, so no onset is given.", "At 633 nm, depending on the polarisation, the reflectance runs from 52 to 55%, a contrast of 2 points by the unrounded values.", "The absorption of a small sphere of it in water has no strong, clear peak between 0.5 and 5 eV, but rises to 66 μm² per μm³ by 5 eV. The sphere's plasmon needs ε₁ near −3.5 and a small ε₂.", "From 2.81 eV to 3.07 eV, ε₁ is negative for one polarisation and positive for another. But to count as hyperbolic it has to be larger in size than ε₂ in both, and no such range is 0.05 eV wide. Within that stretch it comes nearest at 2.96 eV, where ε is −2.2 + 25i along b and 2.3 + 27i perpendicular to the bc plane.", "The remaining notes are on the crystal's structure and ground state.", "Spin–orbit coupling takes the ground state's density of states at the Fermi level from 0.09 to 0.07 per eV per atom."]}, "run_times": {"this_property": ["r²SCAN single point with independent-particle optics (12 atoms, 240 k-points, 120-point k-mesh for the optics, 195 bands, k·p interpolation between the k-points): 76 s on 16 vCPUs (AMD EPYC)."]}}